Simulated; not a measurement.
{"formula": "ZnIn2TeSe3", "space_group": "P1", "property": "point defect", "of": {"defect": "Te vacancy"}, "method": {"name": "DD-RSH-CAM supercell at one k-point, with the atoms held where r²SCAN+rVV10 left them after a search in PBEsol, and corrected for its size", "program": "VASP 6.6.1, with our DFT code for the band gap and the permittivities, and pydefect 0.10.1 for the correction", "known_error": "Seven anion vacancies' levels were 0.2 eV from measured ones on average."}, "notes": ["Charges from +2 to −4 were calculated, in a supercell of 49 atoms whose images lie 11.0 Å apart. There, at one mean-value k-point, away from Γ, VASP relaxed 19 defect structures with PBEsol, and then, with r²SCAN+rVV10, the best at each charge that the defect held. A relaxation stops, often at its first step in the second functional, once it is predicted to gain under 4 meV more in the first or 8 meV in the second, and that gain is counted. One that runs out of steps may have up to 50 meV left. The size correction (after Kumagai and Oba) uses a static permittivity of 10.3 to 11.1 by axis.", "The remaining notes are on the crystal's structure and ground state.", "The gap in r²SCAN+rVV10 is typically 20 to 30% too narrow, by our tests."], "structure": {"cell": {"a": 5.817, "b": 5.836, "c": 7.105, "alpha": 113.3, "beta": 113.18, "gamma": 90.82}, "sites": [["Zn", "1a", 0, 0, 0], ["In", "1a", 0.2588, 0.7745, 0.5139], ["In", "1a", 0.4881, 0.5154, 0.0026], ["Te", "1a", 0.8619, 0.3536, 0.2822], ["Se", "1a", 0.0892, 0.1414, 0.7466], ["Se", "1a", 0.385, 0.9214, 0.26], ["Se", "1a", 0.6464, 0.6243, 0.7455]], "relaxed_in": "r²SCAN+rVV10", "starting_structure": "a calculated one from the Open Quantum Materials Database"}, "values": {"host_band_gap_eV": 1.98, "stable_charges": [2, 0], "transition_levels": [{"charges": "+2/0", "above_valence_band_eV": 0.54, "below_conduction_band_eV": 1.44}]}, "ground_state": {"method": "r²SCAN+rVV10", "program": "our DFT code", "energy_above_hull_meV_per_atom": 9, "magnetic_order": "none"}, "notes_on_the_results": {"notes": ["VASP then ran DD-RSH-CAM on five of the defect's structures and on the perfect cell, with the atoms held. Those are the states that were stable in r²SCAN or might become so, and the hybrid hasn't tested any other charge. The valence-band top is the perfect cell's highest level, moved by r²SCAN's step from its k-point to the true top, and the gap of 2.0 eV is DD-RSH-CAM's by our DFT code. These values leave out spin–orbit coupling, which narrows the ground state's gap by 0.10 eV. DD-RSH-CAM's share of exact exchange falls from 100% at short range to 14% at long range, which is the inverse of the crystal's electronic permittivity, and is half way between at 0.4 Å.", "As the Fermi level rises through the gap, the defect's charge goes from +2 to 0. (+2/0) lies 0.54 eV above the valence-band top and 1.44 eV below the conduction-band bottom. It takes more than one electron at once (negative U), and there the charge +1 lies 0.47 eV higher. No negative state was found to be stable in the gap (though the crossing (0/−1) lies only 0.16 eV inside the conduction band).", "Counting from the valence-band top, the study from r²SCAN+rVV10's energies, in HSE06's gap of 1.7 eV, has (+2/0) at 0.22 eV. That puts (+2/0) 1.44 eV below HSE06's conduction-band bottom.", "At a charge of +2, its nearest Zn (at first 2.64 Å away) moves about 0.6 Å outwards, and its 2 nearest In (at first 2.78 Å away) move about 0.65 Å outwards. At a charge of 0, its nearest Zn (at first 2.64 Å away) moves about 0.55 Å outwards, and its 2 nearest In (at first 2.78 Å away) move about 0.5 Å inwards."]}, "run_times": {"this_property": ["Our DFT code, r²SCAN DFPT permittivity and Born charges with their ground state (7 atoms, 150 k-points, 648-point k-mesh for the density and further k-points of its own for the field's response): 4.0 min on 16 vCPUs (AMD EPYC).", "Our DFT code, RPA@r²SCAN dielectric matrix at one q-point with its ground state (7 atoms, 4 k-points, 832 empty bands, 150 eV screening cutoff): 47 s on 16 vCPUs (Intel Xeon).", "Our DFT code, DD-RSH-CAM single point (7 atoms, 100 k-points): 7.0 min on 16 vCPUs (Intel Xeon).", "Our DFT code, DD-RSH-CAM's screened stand-in single point with band energies (7 atoms, 100 k-points, bands at 2 k-points): 6.7 min on 16 vCPUs (Intel Xeon).", "Our DFT code, r²SCAN single point (7 atoms, 4×4×4 k-mesh): 17 s on 4 vCPUs (AMD EPYC).", "Our DFT code, r²SCAN single point (7 atoms, 240 k-points): 18 s on 16 vCPUs (AMD EPYC).", "Our DFT code, r²SCAN single point with band energies (7 atoms, 4×4×4 k-mesh, bands at 196 k-points): 18 s on 16 vCPUs (AMD EPYC).", "Our DFT code, r²SCAN single point with band energies (7 atoms, 4×4×4 k-mesh, bands at 7 k-points): 17 s on 4 vCPUs (AMD EPYC).", "Our DFT code, HSE06 single point with band energies (7 atoms, 100 k-points, bands at 2 k-points): 4.0 min on 16 vCPUs (AMD EPYC).", "Our DFT code, r²SCAN single point with band energies (7 atoms, 100 k-points, bands at 4 k-points): 18 s on 4 vCPUs (AMD EPYC).", "Our DFT code, r²SCAN DFPT Γ-point phonons, permittivity and Born charges with their ground state (7 atoms, 150 k-points, 648-point k-mesh for the density and further k-points of its own for the field's response): 4.7 min on 16 vCPUs (AMD EPYC).", "pydefect, finite-size charge corrections, 26 runs: 2 to 4 s each on 4 vCPUs, summing to 58 s.", "Its runs, timed or not, include those on the perfect crystal, and the semilocal search for the defect's structures."]}}